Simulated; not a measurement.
{"formula": "ZnScInSe3", "space_group": "P2_1/m", "property": "relaxed structure and formation energy", "method": {"name": "r²SCAN+rVV10", "program": "dft"}, "notes": ["A learned potential took the relaxation's first steps, and DFT finished it. No distortion of lower symmetry was looked for, except any that an order of spins or orbitals brings, so the crystal may be unstable against one.", "The hull is built from a list of measured and predicted phases of these elements, in the same method. Most of those were relaxed by a learned potential and then loosely by DFT, which in a few left the potential's cell as it was.", "In our tests the cohesive energies of 22 transition metals missed by 0.4 eV per atom on average, and a compound carries its elements' errors in proportion.", "A label such as Se1 counts that element's sites, in the structure's order.", "The formation energy is relative to hcp Zn, hcp Sc (ferromagnetic in r²SCAN+rVV10, unlike the real metal; the moments lower that metal by about 40 meV per Sc atom), fcc In and trigonal Se.", "Our list of phases has no other structure of this formula, so none was compared."], "caution": "Some of these results are doubtful; see the notes after them.", "values": {"formation_energy_eV_per_atom": -1.124, "energy_above_hull_meV_per_atom": 85, "cohesive_energy_eV_per_atom": 3.9, "band_gap_eV": 1.01, "gap_is_direct": false, "least_direct_gap_eV": 1.41, "density_g_per_cm3": 5.1, "volume_Å3_per_atom": 25.07, "magnetic_order": "none", "dimensions_of_bonding": 3, "is_polar": false, "nearest_neighbours_Å": {"Zn–Se": 2.42, "Sc–Se": 2.65, "In–Se": 3.08}, "neighbours": {"Zn": "4 Se (1 at 2.42, 2 at 2.47 and 1 at 2.53 Å) and 2 Zn at 2.96 Å [ZnSe₄ tetrahedron, angles 105 to 114°]", "Sc": "6 Se at 2.65 to 2.86 Å [ScSe₆ octahedron, angles 85 to 95°]", "In": "7 Se at 3.08 to 3.66 Å [1 more Se at 4.36 Å]", "Se1": "1 Zn at 2.42 Å, 2 Sc at 2.71 Å and 2 In at 3.27 Å", "Se2": "3 Sc (1 at 2.65 and 2 at 2.73 Å) and 2 In at 3.08 Å", "Se3": "3 Zn (2 at 2.47 and 1 at 2.53 Å), 1 Sc at 2.86 Å and 3 In (1 at 3.52 and 2 at 3.66 Å)"}, "shortest_distances_of_other_pairs_Å": {"Zn–Sc": 3.26, "Zn–In": 3.86, "Sc–Sc": 3.88, "In–In": 3.91}, "lowest_mixture_of_other_formulas": [{"formula": "Sc2Se3", "space_group": "Fddd", "share_of_atoms": 0.417, "formation_energy_eV_per_atom": -1.976, "structure_is_from": "the Materials Project"}, {"formula": "ZnSe", "space_group": "F-43m", "share_of_atoms": 0.333, "formation_energy_eV_per_atom": -0.828, "structure_is_from": "the Materials Project"}, {"formula": "InSe", "space_group": "R3m", "share_of_atoms": 0.167, "formation_energy_eV_per_atom": -0.654, "structure_is_from": "the Materials Project"}, {"formula": "In", "share_of_atoms": 0.083}], "energy_above_that_mixture_meV_per_atom": 85}, "structure": {"cell": {"a": 7.894, "b": 3.909, "c": 10.412, "beta": 110.56}, "sites": [["Zn", "2e", 0.0724, 0.25, 0.1125], ["Sc", "2e", 0.6897, 0.25, 0.639], ["In", "2e", 0.2856, 0.25, 0.7892], ["Se", "2e", 0.0653, 0.25, 0.3425], ["Se", "2e", 0.5554, 0.25, 0.3678], ["Se", "2e", 0.7619, 0.25, 0.9283]], "relaxed_in": "r²SCAN+rVV10", "before_relaxation": {"source": "a calculated one from the Open Quantum Materials Database", "space_group": "P2_1/m", "cell": {"a": 8.117, "b": 3.959, "c": 10.429, "beta": 110.76}, "sites": [["Zn", "2e", 0.077, 0.25, 0.1119], ["Sc", "2e", 0.6852, 0.25, 0.638], ["In", "2e", 0.2701, 0.25, 0.781], ["Se", "2e", 0.0756, 0.25, 0.346], ["Se", "2e", 0.5506, 0.25, 0.3657], ["Se", "2e", 0.7634, 0.25, 0.933]]}}, "notes_on_the_results": {"notes": ["Through its 4 Se, Zn shares edges with 2 Zn, 2 Sc and 3 In, and corners with 2 Zn (Zn–Se–Zn 105°), 1 Sc and 5 In. Through its 6 Se, Sc shares a face with 1 In, edges with 2 Zn, 4 Sc and 1 In, and corners with 1 Zn and 8 In. Through its 7 Se, In shares faces with 1 Sc and 2 In, edges with 3 Zn, 1 Sc and 2 In, and corners with 5 Zn and 8 Sc.", "No moments survive from a start with parallel spins.", "The band gap is indirect, from a point near k = (0.42, 0, −0.25) to a point near k = (0, 0.47, 0). The least direct gap lies at the zone-boundary point k = (0, 0, 0.5). Here k is in the reciprocal axes of the conventional cell.", "At its size, the gap in r²SCAN+rVV10 is typically 20 to 40% too narrow, by our tests, and can be under half the real one."], "on_the_method": {"known_error": "On compounds with a large volume per atom in our tests, it missed measured formation enthalpies by 0.06 eV per atom and volumes by 1.7% on average. Its competing phases and elements may have used any of our builds. Put on one zero, their energies agreed within 0.13 meV per atom in nine of ten, but about one magnetic run in fifty ended in another state."}}, "run_times": {"relaxation_and_ground_state": ["The learned potential PET-MAD, first guess at the structure, which DFT may not use (12 atoms): 12 s on 4 vCPUs (Intel Xeon).", "r²SCAN+rVV10 single point (12 atoms, 36 k-points, spin-polarised): 17 s on 4 vCPUs (AMD EPYC).", "r²SCAN+rVV10 relaxation, 2 runs (12 atoms): 12 s (120 k-points, 3 steps) and 13 s (36 k-points, 9 steps) on 16 vCPUs (AMD EPYC).", "r²SCAN+rVV10 single point with band energies, 2 runs (12 atoms, 36 k-points): 7 s (bands at 44 k-points) and 9 s (bands at 89 k-points) on 16 vCPUs (AMD EPYC).", "r²SCAN+rVV10 single point with band energies, 3 runs (12 atoms, 36 k-points): from 13 s (bands at 24 k-points) to 18 s (bands at 15 k-points) on 4 vCPUs (AMD EPYC), summing to 45 s.", "Together these used 16 vCPU-minutes."]}}